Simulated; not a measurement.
{"formula": "BaAu3Sb", "space_group": "Cmcm", "property": "electric field gradients and quadrupole couplings", "method": {"name": "r²SCAN+rVV10", "program": "dft", "known_error": "These runs use's own PAW data, which differ from the ground state's."}, "notes": ["The gradients are for atoms at rest. Vzz is the tensor's principal value of largest size. A coupling is the size of eQVzz/h, for the isotope's tabulated quadrupole moment Q (Stone, IAEA, INDC(NDS)-0833, 2021). A site's number counts its element's sites in the structure's order.", "Spin–orbit coupling is left out, which can move the gradients at and beside Au and Sb. In our tests it moved some heavy elements' by next to nothing, and Bi's in Bi₂Se₃ by over half."], "caution": "Some of these results are doubtful; see the notes after them.", "values": {"sites": {"Ba": {"Vzz_1e21_V_per_m2": 2.0, "asymmetry": 0.01, "isotope": "137Ba", "quadrupole_coupling_size_MHz": 11.4, "highest_NQR_line_MHz": 5.7}, "Au1": {"Vzz_1e21_V_per_m2": 26.1, "asymmetry": 0.77, "Vzz_axis": "along a", "isotope": "197Au", "quadrupole_coupling_size_MHz": 345, "highest_NQR_line_MHz": 189}, "Au2": {"Vzz_1e21_V_per_m2": 17.9, "asymmetry": 0.82, "Vzz_axis": "at 90° to its shortest bond (to Au)", "isotope": "197Au", "quadrupole_coupling_size_MHz": 237, "highest_NQR_line_MHz": 131}, "Sb": {"Vzz_1e21_V_per_m2": -2.35, "asymmetry": 0.59, "isotope": "121Sb", "quadrupole_coupling_size_MHz": 30.9, "highest_NQR_line_MHz": 8.74}}}, "structure": {"cell": {"a": 6.661, "b": 10.768, "c": 6.988}, "sites": [["Ba", "4c", 0, 0.2467, 0.25], ["Au", "4c", 0, 0.6566, 0.25], ["Au", "8e", 0.2912, 0, 0], ["Sb", "4c", 0, 0.9005, 0.25]], "relaxed_in": "r²SCAN+rVV10", "starting_structure": "a calculated one from the Alexandria database"}, "ground_state": {"method": "r²SCAN+rVV10", "program": "dft", "energy_above_hull_meV_per_atom": 43, "magnetic_order": "none"}, "notes_on_the_results": {"notes": ["By Löwdin's projections in the DFT code, Au1's d orbitals hold 9.71 electrons, and dxy + dx²−y² − (dxz + dyz)/2 − dz² is −0.02, with z along the axis of Vzz; Au2's d orbitals hold 9.72 electrons, and dxy + dx²−y² − (dxz + dyz)/2 − dz² is −0.01, with z along the axis of Vzz. These counts move charge from anions to cations, so they compare only between sites with like neighbours, and to about 0.03 electron. A positive imbalance makes Vzz more positive, but uneven p orbitals, which aren't counted, often outweigh it.", "The gradient at Au1 and Au2 is less sure than the known error says. Those of linear gold(I) were 11 to 38% too small, and those of square-planar gold(III) up to 1.9 mm/s off, most of all where the measured one is near zero.", "At Ba and Sb, a coarser mesh of k-points may change the gradient by up to a quarter, or by 0.04 × 10²¹ V/m² where it is small.", "Where the asymmetry is near 1, Vzz's sign and axis say little."]}, "run_times": {"this_property": ["r²SCAN+rVV10 single point with electric field gradients (10 atoms, 1,536 k-points): 3.8 min on 4 vCPUs (Intel Xeon).", "r²SCAN+rVV10 single point with electric field gradients on a coarser k-mesh as a check (10 atoms, 720 k-points): 73 s on 4 vCPUs (Intel Xeon).", "r²SCAN+rVV10 single point (10 atoms, 384 k-points): 20 s on 16 vCPUs (AMD EPYC).", "Together these used 25 vCPU-minutes."]}}